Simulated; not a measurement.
{"formula": "Sc0.938In0.062N", "space_group": "Fm-3m", "property": "random alloy", "of": {"alloy": "Sc1-xInxN", "x": 0.062}, "method": {"name": "r²SCAN on a special quasirandom cell of 130 atoms, at 0 K and without the entropy of mixing; the gap is HSE06's without spin–orbit coupling, self-consistent on one k-point, plus what a dense mesh adds in the end members, and with degenerate band edges averaged", "program": "The DFT code, and icet 4.0 for the arrangement", "known_error": "In our tests on 150 semiconductors to which it gave 1 to 4 eV, HSE06 missed the measured gap by 0.3 eV on average, and was up to about 1 eV too narrow in ionic ones."}, "notes": ["In our tests two codes' mixing energies differed by up to 1.3 meV per atom, which here would be 0.05 eV in the interaction parameter.", "The cell holds only 4 In atoms, so it is a rough stand-in for a random alloy, above all for the bowing.", "The distances are means over each shared site's 6 nearest atoms.", "The formation energy is relative to hcp Sc (ferromagnetic in r²SCAN, unlike the real metal; the moments lower it by about 40 meV per atom), tetragonal In and N₂ molecules.", "Our list of phases has no other structure of this formula, so none was compared."], "caution": "Some of these results are doubtful; see the notes after them.", "structure": {"cell": {"a": 4.508}, "sites": [[{"Sc": 0.938, "In": 0.062}, "4a", 0, 0, 0], ["N", "4b", 0.5, 0.5, 0.5]], "relaxed_in": "r²SCAN", "starting_structure": "one between the relaxed ScN and InN, both begun in the structure of ScN, which is a measured one from the Crystallography Open Database"}, "values": {"band_gap_eV": 1.22, "band_gap_with_spin_orbit_eV": 1.21, "gap_type": "indirect", "valence_top_at": "Γ", "conduction_bottom_at": "X", "least_direct_gap_at_the_points_calculated_eV": 2.34, "bowing_at_this_x_eV": -3.41, "end_members_gaps_in_this_structure_eV": {"ScN": 0.92, "InN": 0.96}, "mixing_energy_meV_per_atom": 8.4, "interaction_parameter_eV_per_shared_site": 0.291, "formation_energy_eV_per_atom": -2.033, "density_g_per_cm3": 4.59, "volume_Å3_per_atom": 11.45, "volume_above_vegards_law_percent": 0.0, "mean_nearest_neighbour_distances_Å": {"Sc–N": 2.25, "In–N": 2.31}}, "ground_state": {"method": "r²SCAN", "program": "dft", "energy_above_hull_meV_per_atom": 19}, "notes_on_the_results": {"notes": ["The gap lies 0.2 eV above the line between the end members', and may be too wide by about as much, since so small a cell lacks the larger clusters that would narrow it. The bowing is in the same doubt.", "The bowing is of the gap from Γ to X, which is 0.92 eV in ScN and 2.59 in InN.", "Among measured and predicted phases the hull is of ScN (Fm-3m) and InN (P6_3mc), and lies 11 meV per atom below the end members in this structure, from which the mixing energy is taken.", "The structure is the supercell's average, in ScN's symmetry, and the atoms lie up to 0.07 Å from its sites. A learned potential took the relaxation's first steps, and DFT finished it."]}, "run_times": {"this_property": ["r²SCAN single point, 10 runs (2 atoms): from 2 s (7×7×7 k-mesh, spin-polarised) to 6 s (520 k-points) on 4 vCPUs (AMD EPYC), summing to 34 s.", "r²SCAN relaxation, 4 runs (2 atoms): from 2 s (9×9×9 k-mesh, 4 steps) to 6 s (7×7×7 k-mesh, 7 steps) on 4 vCPUs (AMD EPYC), summing to 17 s.", "r²SCAN relaxation (130 atoms, 2×2×2 k-mesh, 4 steps): 1.8 min on 16 vCPUs (AMD EPYC).", "r²SCAN single point with band energies, 8 runs (2 atoms): from 2 s (10×10×10 k-mesh, bands at 12 k-points) to 5 s (65 k-points, bands at 5 k-points) on 4 vCPUs (AMD EPYC), summing to 31 s.", "r²SCAN single point with band energies (130 atoms, 1 k-point, bands at 4 k-points): 26 s on 16 vCPUs (AMD EPYC).", "The learned potential PET-MAD, first guess at the structure, which DFT may not use (2 atoms): 15 s on 4 vCPUs (AMD EPYC).", "The learned potential PET-MAD, relaxations of the shaken end members, with the choice of their supercell (130 atoms): 32 s on 4 vCPUs (Intel Xeon).", "HSE06 single point with band energies, 4 runs (2 atoms, bands at 5 k-points): from 7 s (65 k-points) to 11 s (9×9×9 k-mesh) on 16 vCPUs (AMD EPYC), summing to 35 s.", "icet and the learned potential PET-MAD, search for a special quasirandom structure, and its relaxation to start DFT from (130 atoms): 24 s on 4 vCPUs (Intel Xeon).", "r²SCAN+SOC single point with band energies, 2 runs (2 atoms, 65 k-points, bands at 5 k-points): 5 to 7 s each on 4 vCPUs (AMD EPYC).", "HSE06 single point with unfolded bands (130 atoms, 1 k-point, bands at 2 k-points): 22 min on 16 vCPUs (AMD EPYC).", "Together these used 6.8 vCPU-hours.", "Its runs, timed or not, include those on its pure end members."]}}